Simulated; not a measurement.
{"formula": "K3NpSn2Se6", "space_group": "C2/m", "property": "band gap", "method": {"name": "HSE06, without phonons or spin–orbit coupling", "program": "dft", "known_error": "In our tests HSE06 left no gap in two magnets that are measured to have one of about 1 eV or more."}, "notes": ["The calculation keeps the crystal's symmetry, so it could miss a gap that needs orbitals or charges to order, or atoms to pair.", "The remaining notes are on the crystal's structure and ground state.", "A partly filled 5f shell has several states in r²SCAN, and a calculation can end in one that is up to 0.1 eV per atom above the lowest, with another gap and another ranking of the magnetic orders.", "The ground state's moments on neptunium are the spins alone, without the orbital moments that spin–orbit coupling brings. The real moments on neptunium, and their order, may be quite different, or they may vanish.", "r²SCAN+rVV10 can give a metal moments that are too large, or that the real one lacks, and can choose the wrong order."], "values": {"band_gap_eV": 0.0}, "structure": {"cell": {"a": 7.373, "b": 12.769, "c": 7.857, "beta": 108.15}, "sites": [["K", "2a", 0, 0, 0], ["K", "4g", 0, 0.3281, 0], ["Np", "2d", 0, 0.5, 0.5], ["Sn", "4h", 0, 0.1658, 0.5], ["Se", "4i", 0.2471, 0, 0.7075], ["Se", "8j", 0.2296, 0.3388, 0.7059]], "relaxed_in": "r²SCAN+rVV10", "starting_structure": "a calculated one from the Alexandria database"}, "ground_state": {"method": "r²SCAN+rVV10", "program": "dft", "energy_above_hull_meV_per_atom": 26, "band_gap_eV": 0.0, "band_gap_with_spin_orbit_eV": 0.0, "magnetic_order": "antiferromagnetic"}, "notes_on_the_results": {"notes": ["The remaining notes are on the crystal's structure and ground state.", "The ground state's Fermi level lies about 0.4 eV below a gap of about 0.4 eV, with 2 holes between them for every 24 atoms. r²SCAN puts the filled 5f levels of neptunium too high and the empty ones too low, which can close a gap."]}, "run_times": {"this_property": ["HSE06 single point with band energies, 2 runs (24 atoms, 18 k-points, bands at 11 k-points, spin-polarised): 34 min to 2.1 h each on 32 vCPUs (Intel Xeon).", "PBEsol+U single point, with its SCF unconverged (24 atoms, 4 k-points, spin-polarised): 3.0 min on 4 vCPUs (Intel Xeon).", "PBEsol+U single point (24 atoms, 4 k-points, spin-polarised): 9.8 min on 16 vCPUs (AMD EPYC).", "PBEsol+U single point, 2 runs (24 atoms, 4 k-points, spin-polarised): 42 to 71 s each on 4 vCPUs (Intel Xeon).", "PBEsol+U search for the lowest filling of the orbitals (24 atoms, 4 k-points, spin-polarised, light settings): 12 min on 4 vCPUs (Intel Xeon).", "Together these used 88 vCPU-hours."]}}